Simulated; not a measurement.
{"formula": "BaPdCuAl", "space_group": "R3m", "property": "electric field gradients and quadrupole couplings", "method": {"name": "r²SCAN", "program": "our DFT code", "known_error": "In our tests on 74 crystals, 83 quadrupole couplings of various elements lay typically 10% from the measured ones, and within 25% four times in five, though small ones can be far off."}, "notes": ["The gradients are for atoms at rest. Vzz is the tensor's principal value of largest size. A coupling is the size of eQVzz/h, for the isotope's tabulated quadrupole moment Q (Stone, IAEA, INDC(NDS)-0833, 2021).", "The gradient at Pd is what is left of large parts that cancel. In our repeats of gradients over 0.3 × 10²¹ V/m² that passed our other checks, our DFT code's and VASP's sizes differed by over a quarter at 3 of 36 sites of Pd and 12 of 55 of Pt."], "caution": "Some of these results are doubtful; see the notes after them.", "structure": {"cell": {"a": 4.381, "c": 17.071}, "sites": [["Ba", "3a", 0, 0, 0], ["Pd", "3a", 0, 0, 0.1902], ["Cu", "3a", 0, 0, 0.8125], ["Al", "3a", 0, 0, 0.504]], "relaxed_in": "r²SCAN", "starting_structure": "a calculated one from the Alexandria database"}, "values": {"sites": {"Ba": {"Vzz_1e21_V_per_m2": -17.5, "asymmetry": 0.0, "isotope": "137Ba", "quadrupole_coupling_size_MHz": 99.6, "highest_NQR_line_MHz": 49.8}, "Pd": {"Vzz_1e21_V_per_m2": 9.85, "asymmetry": 0.0, "isotope": "105Pd", "quadrupole_coupling_size_MHz": 157, "highest_NQR_line_MHz": 47.2}, "Cu": {"Vzz_1e21_V_per_m2": 6.3, "asymmetry": 0.0, "Vzz_axis": "along c", "isotope": "63Cu", "quadrupole_coupling_size_MHz": 33.5, "highest_NQR_line_MHz": 16.8}, "Al": {"Vzz_1e21_V_per_m2": 3.9, "asymmetry": 0.0, "isotope": "27Al", "quadrupole_coupling_size_MHz": 13.8, "highest_NQR_line_MHz": 4.15}}}, "ground_state": {"method": "r²SCAN", "program": "our DFT code", "energy_above_hull_meV_per_atom": 8, "magnetic_order": "none"}, "notes_on_the_results": {"notes": ["By Löwdin's projections, Cu's d orbitals hold 9.75 electrons, and dxy + dx²−y² − (dxz + dyz)/2 − dz² is −0.04, with z along the axis of Vzz. These counts move charge from anions to cations, so they compare only between sites with like neighbours, and to about 0.03 electron. A positive imbalance makes Vzz more positive, but uneven p orbitals, which aren't counted, often outweigh it.", "At Ba, Pd and Al, a coarser mesh of k-points may change the gradient by up to a quarter, or by 0.04 × 10²¹ V/m² where it is small."]}, "run_times": {"this_property": ["Our DFT code, r²SCAN single point with electric field gradients, 2 runs (4 atoms): 19 s (5,324 k-points) and 27 s (12,800 k-points) on 16 vCPUs (AMD EPYC).", "Our DFT code, r²SCAN single point (4 atoms, 2,560 k-points): 43 s on 4 vCPUs (AMD EPYC).", "Together these used 15 vCPU-minutes."]}}